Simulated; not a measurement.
{"material": "amorphous SrTiO₃", "defect": "interstitial Li", "method": "These results are calculated by density functional theory, in the hybrid HSE06 unless a key names another functional. The film is modelled by 6 periodic cells, with no surface, which were chosen from 8 for a low energy and a wide gap. First the learned potential PET-MAD-S 1.6 quenched them from the melt at about 60 K/ps, with springs to keep hot anions from pairing. r²SCAN then aged each by keeping whichever of over 100 local disturbances lowered it, and r²SCAN+rVV10 relaxed it to zero stress. Plain r²SCAN then relaxed its atoms once more. Each site is a random hollow of a cell. The film only relaxes about the defect, and isn't melted or annealed with it, so an impurity that was there during growth may be bonded otherwise. The search can move the defect by a bond or more, and to another place at each charge. Our plane-wave PAW DFT code relaxed each charge at fixed volume and spin, first in r²SCAN (500 eV) from distorted starts and from the neighbouring charges' structures, and then in HSE06 (450 eV) from the best of those, at Γ. Spin–orbit coupling and zero-point motion are left out. Charged cells have Kumagai and Oba's correction, and vertical levels that of Gake et al., both in our own code, with the film's dielectric constants from perturbation theory in r²SCAN, at Γ in one to three of its cells.", "known_error": "In our tests, mostly on vacancies, H and main-group guests in oxides and nitrides, a site's thermodynamic level in HSE06 moved by 0.05 eV in VASP at the same structures (root mean square), by 0.2 in a cell four times as large, and by 0.2 with 60% more starts, which moved a mean of six sites by 0.1. Most hardly moved, and a few by 1 eV or more. Those starts moved HSE06's vertical levels by 0.4 eV, and formation energies in both HSE06 and r²SCAN by 0.2, apart from two sites in Si₃N₄. Where we compared them, HSE06's gaps of such cells lay from about 1.5 eV under measured ones (SiO₂ and AlN) to about 1 over (Nb₂O₅), so whether a level near an edge is in a real film's gap isn't settled.", "check_against_measurements": "In HSE06, eleven vertical levels in amorphous oxides were 0.9 eV from measured absorption, photoemission and detrapping energies (root mean square), which misses our bar of 0.6, though an absorption also has the attraction that these leave out. The error in a change was 1.2 eV, against 2.1 for predicting none. HSE06's thermodynamic levels in two silicate glasses failed against redox potentials in melts: under 80% of pairs were in order, and changes were worse than predicting none. A melt compensates each charge and these cells don't, and the errors follow the defect's charge, by about 1 eV for each unit.", "definitions": "A level is the Fermi level at which two relaxed charges are equal in energy, whatever barrier lies between them. A vertical level keeps the atoms of its first charge, and has no attraction between electron and hole. Each method's edges are its own highest filled and lowest empty levels of the same cell with nothing added. They can be tail states, and they and the film's own traps can lie on the miscoordinated atoms that a fast quench leaves. U is the level at which a charge gains an electron less that at which it loses one. It is given only at sites where every carrier is on or beside the defect, and the spin on the Li changes in both steps with no bond between anions made or broken, so its mean needn't be the difference of the mean levels. A carrier counts as spread if under about half of it lies in a sphere of 15 atoms' volume. So small a cell can't hold a shallow, hydrogen-like state. A state with no unpaired electron is spin-restricted. Each method has its own state of each charge, which is the lowest that it found, except that one with a spread carrier has to be 0.7 eV lower to count, and one with a carrier trapped elsewhere 0.5 eV. Charges that weren't tried can be lower, as the film itself can trap further carriers. A bond is any contact within 0.45 Å of the covalent radii's sum that no third atom bridges at over 80°. Formation energies have the Fermi level at the method's own valence edge, and exchange atoms with bcc Li. They leave out what the glass itself gained, where undoing the defect shows a gain. If the Li held all the change, its formal valence would be the charge. An atom's spin or share is that in its Voronoi cell.", "charges_tried": ["+1", "0"], "site": "5 of 6", "place_angstrom": [4.87, 1.18, 1.59], "the_host_cells_atoms_by_number_of_bonds_in_r2scan": {"O": {"3": 14, "4": 40, "5": 9}, "Sr": {"4": 1, "6": 6, "7": 7, "8": 6, "9": 1}, "Ti": {"4": 6, "5": 13, "6": 2}}, "structure_before_relaxing_made_from_the_r2scan_host": {"lattice_angstrom": [[11.443, -0.013, 0.258], [-0.013, 11.755, 0.072], [0.257, 0.072, 11.609]], "positions_angstrom": {"O1": [4.34, 10.7, 6.06], "O2": [10.45, 4.38, 7.24], "O3": [7.35, 6.31, 5.52], "O4": [7.65, 3.07, 11.07], "O5": [8.43, 11.63, 3.08], "O6": [7.94, 4.73, 8.48], "O7": [0.7, 8.06, 2.17], "O8": [5.87, 0.9, 9.44], "O9": [1.6, 5.86, 6.23], "O10": [5.64, 9.7, 1.68], "O11": [1.73, 10.76, 7.33], "O12": [8.86, 8.79, 3.14], "O13": [4.1, 3.38, 1.82], "O14": [6.1, 6.74, 1.42], "O15": [4.25, 10.27, 8.9], "O16": [2.01, 8.02, 4.52], "O17": [1.62, 9.99, 0.01], "O18": [11.07, 3.3, 2.22], "O19": [4.12, 8.38, 11.64], "O20": [3.61, 1.68, 7.8], "O21": [8.29, 1.1, 8.62], "O22": [6.29, 0.63, 0.4], "O23": [1.92, 2.21, 3.44], "O24": [10.92, 5.05, 10.88], "O25": [8.32, 4.06, 1.99], "O26": [9.1, 7.48, 9.55], "O27": [6.93, 8.7, 7.88], "O28": [6.78, 1.25, 5.83], "O29": [1.42, 7.29, 11.26], "O30": [10.83, 2.08, 9.35], "O31": [1.5, 4.2, 8.92], "O32": [3.28, 1.31, 10.6], "O33": [2.77, 9.96, 2.52], "O34": [6.41, 3.87, 4.33], "O35": [11.38, 11.18, 10.35], "O36": [10.83, 11.77, 7.63], "O37": [3.12, 6.99, 1.96], "O38": [9.72, 2.62, 4.62], "O39": [10.05, 9.52, 0.48], "O40": [3.29, 8.16, 7.22], "O41": [9.75, 6.94, 1.4], "O42": [9.05, 0.6, 10.99], "O43": [6.82, 9.38, 10.59], "O44": [9.16, 10.25, 9.05], "O45": [3.76, 3.14, 5.32], "O46": [4.75, 3.79, 9.49], "O47": [4.45, 5.95, 5.08], "O48": [1.23, 6.91, 8.7], "O49": [-0.01, 8.61, 6.85], "O50": [5.95, 3.65, 6.85], "O51": [1.03, 10.86, 4.77], "O52": [1.07, 2.55, 6.78], "O53": [9.89, 10.51, 5.44], "O54": [0.07, 0.87, 0.72], "O55": [2.14, 4.75, 11.5], "O56": [11.34, 10.33, 2.57], "O57": [6.95, 10.01, 5.02], "O58": [4.85, 1.55, 3.76], "O59": [4.7, 8.03, 3.62], "O60": [6.16, 5.99, 10.2], "O61": [2.41, 4.99, 3.53], "O62": [5.42, 6.05, 7.55], "O63": [10.15, 5.37, 3.9], "Sr64": [5.04, 10.84, 3.7], "Sr65": [5.62, 8.16, 5.9], "Sr66": [10.92, 0.76, 3.5], "Sr67": [7.92, 6.43, 3.09], "Sr68": [4.25, 5.22, 0.27], "Sr69": [1.53, 0.77, 8.87], "Sr70": [3.31, 4.34, 7.3], "Sr71": [9.17, 6.46, 7.28], "Sr72": [0.46, 4.13, 4.95], "Sr73": [6.42, 2.5, 1.97], "Sr74": [8.48, 2.77, 6.85], "Sr75": [2.6, 0.95, 5.59], "Sr76": [4.97, 7.93, 9.34], "Sr77": [6.53, 11.28, 7.51], "Sr78": [7.78, 10.48, 0.9], "Sr79": [8.44, 5.74, 11.17], "Sr80": [11.22, 8.72, 9.87], "Sr81": [4.69, 10.92, 11.26], "Sr82": [1.95, 2.4, 0.84], "Sr83": [0.48, 5.67, 1.74], "Sr84": [10.16, 2.73, 11.69], "Ti85": [7.4, 1.41, 10.54], "Ti86": [1.54, 7.42, 6.98], "Ti87": [4.41, 1.97, 9.35], "Ti88": [3.33, 3.31, 3.5], "Ti89": [9.64, 3.79, 3.23], "Ti90": [9.81, 0.26, 9.21], "Ti91": [7.98, 8.91, 9.33], "Ti92": [11.54, 3.4, 8.27], "Ti93": [1.34, 9.54, 3.39], "Ti94": [11.37, 10.42, 6.56], "Ti95": [3.36, 10.01, 7.39], "Ti96": [6.2, 4.89, 8.77], "Ti97": [5.63, 2.43, 5.22], "Ti98": [8.51, 10.29, 4.24], "Ti99": [2.12, 8.31, 0.69], "Ti100": [4.94, 8.05, 1.75], "Ti101": [3.2, 6.8, 3.87], "Ti102": [0.03, 10.91, 0.3], "Ti103": [1.11, 5.52, 10.19], "Ti104": [10.31, 8.51, 1.99], "Ti105": [5.98, 5.17, 5.72], "Li106": [4.87, 1.18, 1.59]}}, "gap_in_hse06_ev": 4.97, "gap_in_r2scan_ev": 3.64, "levels": [{"charges": "+1/0", "above_valence_edge_in_hse06_ev": 4.05, "below_conduction_edge_in_hse06_ev": 0.91, "above_valence_edge_in_r2scan_ev": 3.43, "notes_on_hse06": ["Here a carrier lies mainly on the film's atoms beyond the defect's first neighbours at charge 0, in a trap that the film has anyway or that the defect made."]}], "states_in_hse06": [{"charge": "+1", "unpaired_electrons": 0, "lowest_of_the_charges_tried_at_fermi_levels": "below 4.05 eV", "formation_energy_in_r2scan_ev": -3.5, "correction_included_in_hse06_ev": 0.13, "bonds_of_the_added_Li": "O at 1.85, O at 1.87, O at 1.99 Å", "unpaired_electrons_tried_in_either_method": [0], "starts": {"HSE06": 3, "r²SCAN": 8}, "largest_force_ev_per_angstrom": 0.021, "relaxed_positions_of_atoms_that_moved_over_0.15_angstrom": {"O4": [7.8, 3.14, 10.92], "O13": [4.16, 3.12, 1.72], "O22": [6.22, 0.82, 0.41], "O32": [3.51, 1.38, 10.78], "O61": [2.59, 4.91, 3.44], "Sr69": [1.59, 0.67, 8.99], "Sr73": [6.86, 2.14, 2.43], "Sr82": [1.81, 2.49, 0.84], "Ti88": [3.42, 3.15, 3.45], "Li106": [4.65, 1.83, 0.49]}}, {"charge": "0", "unpaired_electrons": 1, "carriers": "some trapped elsewhere in the film", "lowest_of_the_charges_tried_at_fermi_levels": "above 4.05 eV", "formation_energy_in_r2scan_ev": -0.08, "bonds_of_the_added_Li": "O at 1.84, O at 1.85, O at 1.98 Å", "atoms_with_most_spin": [{"atom": "Ti94", "spin": 0.87, "from_the_added_atom_angstrom": 8.1, "bonds": "O at 1.89, O at 2.02, O at 2.02, O at 2.02, O at 2.15 Å"}], "other_minima": [{"uncorrected_energy_over_this_in_hse06_ev": 0.06, "unpaired_electrons": 1}, {"uncorrected_energy_over_this_in_hse06_ev": 0.6, "unpaired_electrons": 1}], "unpaired_electrons_tried_in_either_method": [1], "starts": {"HSE06": 4, "r²SCAN": 21}, "largest_force_ev_per_angstrom": 0.03, "relaxed_positions_of_atoms_that_moved_over_0.15_angstrom": {"O4": [7.79, 3.15, 10.93], "O5": [8.28, 11.75, 3.02], "O13": [4.14, 3.11, 1.72], "O22": [6.19, 0.83, 0.4], "O32": [3.5, 1.38, 10.79], "O53": [9.78, 10.67, 5.31], "O61": [2.59, 4.89, 3.44], "Sr64": [4.89, 10.78, 3.72], "Sr68": [4.34, 5.15, 0.38], "Sr73": [6.86, 2.12, 2.42], "Sr82": [1.79, 2.49, 0.86], "Ti88": [3.41, 3.13, 3.46], "Li106": [4.63, 1.82, 0.49]}}]}